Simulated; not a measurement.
{"formula": "NaBa4B3N6", "space_group": "Im-3m", "property": "Seebeck coefficient against doping and temperature", "of": {"carriers": "electrons"}, "method": {"name": "Boltzmann equation at a constant relaxation time, on r²SCAN's bands with spin–orbit coupling", "program": "The DFT code and BoltzTraP2 26.3.1", "known_error": "In our only tests with gaps over 1 eV in r²SCAN, on three oxides and TiCoSb, whose gaps reach 2.2 eV, it fell short of all 14 measured coefficients, typically by a third."}, "notes": ["BoltzTraP2 interpolated the bands from 72 k-points that symmetry leaves distinct, and misses further points near the edges by about 1 meV.", "Each mass is that of one parabolic band with as many electrons and the same conductivity or Seebeck coefficient.", "While one sign of carrier conducts, the coefficient depends on how the relaxation time changes with energy, and not on its length. The second set of values has scattering in proportion to the density of states, which in doped crystals missed measurements by more, nearly always falling short, and sometimes had the wrong sign.", "Doping only moves the Fermi level in the static crystal's bands, which is crude at 10²¹ per cm³. Phonon drag and polarons are left out, and whether the crystal can be so doped or so heated isn't calculated.", "The remaining notes are on the crystal's structure and ground state.", "The gap in r²SCAN is typically 20 to 30% too narrow, by our tests."], "caution": "Some of these results are doubtful; see the notes after them.", "structure": {"cell": {"a": 7.913}, "sites": [["Na", "2a", 0, 0, 0], ["Ba", "8c", 0.25, 0.25, 0.25], ["B", "6b", 0, 0.5, 0.5], ["N", "12e", 0.3297, 0, 0]], "relaxed_in": "r²SCAN", "starting_structure": "a measured one from the Crystallography Open Database"}, "values": {"net_doping_per_cm3": [1e+18, 1e+19, 1e+20, 1e+21], "seebeck_coefficient_microvolt_per_K": {"300 K": [-488, -305, -159, -58], "600 K": [-635, -438, -253, -110], "900 K": [-708, -510, -317, -150]}, "seebeck_coefficient_with_scattering_by_density_of_states_microvolt_per_K": {"300 K": [-340, -155, -63, -15], "600 K": [-494, -300, -138, -44], "900 K": [-585, -388, -205, -78]}, "conductivity_over_relaxation_time_1e18_per_ohm_m_s": {"300 K": [0.05, 0.48, 4.2, 34], "600 K": [0.04, 0.4, 3.8, 32], "900 K": [0.035, 0.35, 3.4, 30]}, "fermi_level_above_the_conduction_band_bottom_eV": {"300 K": [-0.06, 0.0, 0.08, 0.24], "600 K": [-0.22, -0.1, 0.03, 0.22], "900 K": [-0.4, -0.23, -0.04, 0.19]}, "conductivity_mass_in_electron_masses": {"300 K": [0.57, 0.59, 0.67, 0.84], "600 K": [0.71, 0.71, 0.74, 0.87], "900 K": [0.8, 0.8, 0.82, 0.92]}, "seebeck_mass_in_electron_masses": {"300 K": [0.96, 1.1, 1.4, 2.0], "600 K": [1.5, 1.5, 1.6, 2.0], "900 K": [1.8, 1.8, 1.8, 2.0]}, "highest_power_factor_over_relaxation_time_1e10_W_per_m_K2_s": {"300 K": 12, "600 K": 39, "900 K": 68}, "doping_at_that_power_factor_per_cm3": {"300 K": 2e+20, "600 K": 1e+21, "900 K": 1e+21}, "seebeck_coefficient_at_that_power_factor_microvolt_per_K": {"300 K": -118, "600 K": -110, "900 K": -150}, "gap_of_these_bands_eV": 2.51}, "ground_state": {"method": "r²SCAN", "program": "dft", "energy_above_hull_meV_per_atom": 0, "magnetic_order": "none"}, "notes_on_the_results": {"notes": ["The bands have a gap of 2.51 eV, against a gap of 2.58 eV without spin–orbit coupling.", "Within 0.3 eV of their bottom, the conduction bands have minima at Γ (one valley) and at Γ (one valley, shared by 2 bands, 0.05 eV higher).", "The highest power factor is sought among the dopings of 10¹⁷ to 10²¹ per cm³ that give the coefficient the carriers' own sign, and leave the Fermi level within 0.5 eV of the gap. At 600 and 900 K it is still rising at one of those limits."]}, "run_times": {"this_property": ["r²SCAN+SOC single point with band energies, 3 runs (14 atoms, 32 k-points): from 7 s (bands at 8 k-points) to 26 s (bands at 88 k-points) on 16 vCPUs, summing to 49 s.", "BoltzTraP2, band interpolation and Boltzmann transport (14 atoms, 9 bands, 72 irreducible k-points): 6 s on 4 vCPUs (AMD EPYC).", "BoltzTraP2, band interpolation and search for valleys (14 atoms, 9 bands, 72 irreducible k-points): 2 s on 4 vCPUs (AMD EPYC).", "Together these used 14 vCPU-minutes."]}}